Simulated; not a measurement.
{"material": "Pm-3m SrTl(111) on P6₃/mmc V₂AlC(0001)", "family": "joints between two conductors", "design": {"substrate": "V2AlC", "film": "SrTl", "fit": 1}, "method": "One abrupt interface between two stoichiometric slabs in vacuum, at 0 K, with the film strained to the substrate. Indices are on the axes of each space group's standard setting. Each crystal was relaxed beforehand in r²SCAN+rVV10 in VASP. The learned potential PET-MAD ranked its faces and endings, and with D3 chose the arrangement, and but for magnetic metals and some other magnets set the film's thinning and inner displacements and each slab's far face, which DFT holds as they are. r²SCAN+rVV10 in our DFT code (PAW, 480 eV, dipole correction) relaxed up to 6 Å on each side of the interface, and the same atoms of each slab alone, for up to three pairs of endings. The values are those of the pair with the highest work of separation less the cost of its two cuts, which is the potential's less what the bare slabs gain in DFT.", "check_against_measurements": {"summary": "The works were compared with published values for 30 pairs. The 6 pairs of solid elements, whose values rest on estimated surface energies, were 0.27 J/m² off (root mean square), but the 24 of a metal on a carbide, nitride or boride, mostly measured as liquid drops and then raised by 28% (the median by which the solid metals' calculated surface energies exceed their liquids' measured surface tensions), were 1.3 J/m² too high on average, and their differences hardly beat predicting none (1.15 against 1.26 J/m²). The work functions of 41 faces, nearly all of elements, were 0.31 eV off, and 0.11 eV too low on average. Works between other compounds, and the distance, are unchecked. About a fifth of the library was added after this comparison: most of its magnets, ordered alloys and semimetals, every crystal of over 24 atoms, and those with Pr, Nd or a noble gas.", "properties": {"work of separation": {"bar": "missed, with an error in a change of 1.18 J/m², against a bar of 0.45 and 1.44 for predicting no change", "least_change_taken_as_resolved": "1.45 J/m²"}, "contact potential": {"bar": "missed, with an error in a change of 0.41 eV, against a bar of 0.30 and 0.82 for predicting no change", "least_change_taken_as_resolved": "0.45 eV"}}}, "warnings": ["Nothing tests how far the two crystals would react in time, or whether this interface could be grown. Other faces, endings or oxygen contents can give very different values."], "caution": "Some of these results are doubtful; see the notes after them.", "substrate": {"formula": "V2AlC", "space_group": "P6_3/mmc", "lattice_lengths_A": [2.88, 2.88, 13.097], "face": "(0001)", "cells_in_the_ending": 1, "outer_planes_before_relaxing": "V, C at 1.1 Å, V at 2.3 Å", "on_the_relaxed_bare_face": "each element's outermost atom lies at a depth of 0.0 Å for V, 1.0 Å for C and 4.4 Å for Al", "bare_work_function_eV": 4.91}, "film": {"formula": "SrTl", "space_group": "Pm-3m", "lattice_lengths_A": [4.033, 4.033, 4.033], "face": "(111)", "cells_in_the_ending": 1, "outer_planes_before_relaxing": "Tl, Sr at 1.2 Å, Tl at 2.3 Å", "on_the_relaxed_bare_face": "each element's outermost atom lies at a depth of 0.0 Å for Tl and 0.8 Å for Sr", "note": "The lattice lengths are the unstrained crystal's, and the bare levels the strained film's.", "bare_work_function_eV": 3.53}, "fit": "1 cell of SrTl(111) on 4 of V₂AlC(0001), with [01-1] along [11-20], in 28.7 Å² and 42 atoms; the film is strained by +1.0% and +1.0% in the plane and −0.2% along its normal", "values": {"work_of_separation_J_per_m2": 2.69, "shortest_distance_across_A": 2.86, "contact_potential_eV": -1.38}, "standard_errors": {}, "definitions": {"work_of_separation_J_per_m2": "The energy to part the interface into two relaxed slabs, with the film still strained.", "shortest_distance_across_A": "The shortest distance between an atom of the substrate and one of the film.", "contact_potential_eV": "The film's work function less the substrate's, on the bare faces that join."}, "search": ["the learned potential PET-MAD, with D3's dispersion, relaxed 64 placings of 4 pairs of endings, and has a work of separation of 2.92 J/m² for this one", "V₂AlC ends, before relaxing and in one cell of its face, in V, C at 1.1 Å, V at 2.3 Å", "SrTl ends, before relaxing and in one cell of its face, in Tl, Sr at 1.2 Å, Tl at 2.3 Å"], "other_endings": ["in the same DFT with SrTl ending in Sr, Tl at 1.2 Å, Sr at 2.3 Å, which ranks 0.79 J/m² behind: contact potential −2.38 eV and work of separation 1.90 J/m², with a bare work function of 2.53 eV for SrTl and Sr–V nearest across (its joined cell's furthest atom, of Tl, moved 0.69 Å; less sure, for a slab that may have changed form)", "in the same DFT with V₂AlC ending in Al, V at 2.1 Å, which ranks 0.92 J/m² behind: contact potential −0.72 eV and work of separation 1.80 J/m², with a bare work function of 4.25 eV for V₂AlC and Tl–Al nearest across (its joined cell's furthest atom, of Tl, moved 0.22 Å)"], "bonding": "shortest distance across 2.86 Å (Tl–V, the film's atom first); contacts within 1.17 times their covalent radii and 0.7 Å of both atoms' shortest: Tl–V 20.9 per nm² at 2.86–2.93 Å, Sr–V 3.5 per nm² at 3.23 Å", "structure": {"cell_A": [[5.759, 0.0, 0.0], [-2.88, 4.988, 0.0], [0.0, 0.0, 38.4]], "symbols": "Al V C V Al V C V Al V C V Al V C V Al V C V Al V C V Al V C V Al V C V Sr Tl Sr Tl Sr Tl Sr Tl Sr Tl", "substrate_atoms": 32, "positions_from_the_learned_potential_A": [[0.0, 1.67, 7.48], [1.44, 0.83, 9.68], [0.0, 0.0, 10.81], [0.0, 1.67, 11.94], [1.44, 0.83, 14.09], [-0.0, 1.66, 16.24], [-2.87, 4.99, 17.38], [1.44, 0.83, 18.43], [-1.44, 4.16, 7.48], [0.0, 3.33, 9.68], [-1.44, 2.5, 10.81], [-1.44, 4.16, 11.94], [0.0, 3.33, 14.09], [-1.44, 4.15, 16.24], [4.32, 2.49, 17.36], [-0.0, 3.32, 18.49], [2.88, 1.67, 7.48], [4.32, 0.83, 9.68], [2.88, 0.0, 10.81], [2.88, 1.67, 11.94], [4.32, 0.83, 14.09], [2.88, 1.66, 16.24], [-0.0, 4.98, 17.38], [4.32, 0.83, 18.49], [1.44, 4.16, 7.48], [2.88, 3.33, 9.68], [1.44, 2.5, 10.81], [1.44, 4.16, 11.94], [2.88, 3.33, 14.09], [1.44, 4.15, 16.26], [1.44, 2.49, 17.38], [2.89, 3.32, 18.49], [4.32, 2.46, 30.92], [1.44, 4.13, 29.87], [1.44, 0.8, 28.66], [4.32, 2.46, 27.51], [1.44, 4.12, 26.35], [1.44, 0.81, 25.21], [4.32, 2.46, 24.1], [1.43, 4.13, 20.94], [1.43, 0.8, 21.62], [4.31, 2.47, 20.84]], "relaxed_positions_A": [[0.0, 1.67, 7.48], [1.44, 0.83, 9.68], [0.0, 0.0, 10.81], [0.0, 1.67, 11.94], [1.44, 0.83, 14.09], [0.0, 1.66, 16.24], [-2.88, 4.99, 17.39], [1.44, 0.83, 18.43], [-1.44, 4.16, 7.48], [0.0, 3.33, 9.68], [-1.44, 2.5, 10.81], [-1.44, 4.16, 11.94], [0.0, 3.33, 14.09], [-1.44, 4.15, 16.24], [4.32, 2.49, 17.36], [-0.01, 3.31, 18.48], [2.88, 1.67, 7.48], [4.32, 0.83, 9.68], [2.88, 0.0, 10.81], [2.88, 1.67, 11.94], [4.32, 0.83, 14.09], [2.88, 1.66, 16.24], [0.0, 4.99, 17.39], [4.32, 0.84, 18.48], [1.44, 4.16, 7.48], [2.88, 3.33, 9.68], [1.44, 2.5, 10.81], [1.44, 4.16, 11.94], [2.88, 3.33, 14.09], [1.44, 4.16, 16.26], [1.44, 2.49, 17.39], [2.89, 3.32, 18.48], [4.33, 2.47, 30.97], [1.46, 4.13, 29.92], [1.46, 0.8, 28.71], [4.34, 2.46, 27.56], [1.46, 4.12, 26.4], [1.45, 0.8, 25.25], [4.32, 2.48, 24.14], [1.44, 4.15, 20.88], [1.44, 0.83, 21.66], [4.31, 2.49, 20.82]], "largest_force_eV_per_A": 0.027}, "notes_on_the_results": {"warnings": ["The joined cell has rearranged, moving an atom of Tl in SrTl by 2.0 Å, and another search could end elsewhere.", "The crystals have begun to react or mix, and the values include that. These atoms have lost at least half of their shortest bonds to their own crystal, and are bonded to the other: 1 Tl of SrTl (from Sr to V)."]}, "run_times": ["structure search with the learned potential PET-MAD and D3 (42 atoms): 142 s on 16 vCPUs (AMD EPYC).", "r²SCAN+rVV10 relaxation of a slab in our DFT code, 7 runs (10 to 42 atoms): 20 to 181 s each on 16 vCPUs (AMD EPYC, Intel Xeon).", "r²SCAN+rVV10 single point of a slab in our DFT code, 7 runs (10 to 42 atoms): 9 to 85 s each on 16 vCPUs (AMD EPYC, Intel Xeon)."]}